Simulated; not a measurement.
{"formula": "Zn4B2S6O25", "space_group": "P-3", "property": "phonon spectrum", "method": {"name": "harmonic phonons by finite displacements in r²SCAN", "program": "The DFT code for the forces and phonopy 4.13 for the interpolation, with our own scripts for the force constants and sums", "known_error": "In our tests of r²SCAN on insulators without moments, the highest optical frequency at Γ, without any longitudinal shift, was typically 1.3% from the measured one (91 crystals) and the entropy at 298 K 1.2% (62), with nine in ten within about 6 and 4%, but one soft polar mode was 30% too low."}, "notes": ["The force constants are from frozen waves at 4 distinct wavevectors, on a superlattice that is at least 15 Å across.", "The LO–TO splitting is from Born charges and ε∞ found by perturbation theory with r²SCAN.", "The optical frequencies at Γ are without the shift of the longitudinal modes.", "The sums over the modes are given whether or not the crystal survives to each temperature, and leave out anharmonicity and thermal expansion.", "An instability between the calculated wavevectors could be missed, as could a weak one to a uniform strain.", "The Debye temperature is that of a Debye spectrum with the same mean frequency, and can lie far from the usual one, which rests on the sound waves.", "The dispersion's lines are in the reciprocal axes of the conventional cell, and run from Γ up to the wave that doubles the primitive cell. A point with * is interpolated, which is least sure for the lowest branches, and can make a real mode imaginary. At ζ = 0 the longitudinal modes have their shift for that direction. Only the lowest and the highest modes are listed, and … stands for the rest.", "The remaining notes are on the crystal's structure and ground state.", "The gap in r²SCAN is typically 20 to 30% too narrow, by our tests."], "structure": {"cell": {"a": 8.004, "c": 7.501}, "sites": [["Zn", "2d", "1/3", "2/3", 0.0418], ["Zn", "2d", "1/3", "2/3", 0.4501], ["B", "2c", 0, 0, 0.1797], ["S", "6g", 0.0402, 0.3514, 0.7479], ["O", "1a", 0, 0, 0], ["O", "6g", 0.0596, 0.8664, 0.2613], ["O", "6g", 0.1187, 0.6035, 0.2466], ["O", "6g", 0.1571, 0.4187, 0.9096], ["O", "6g", 0.1524, 0.4268, 0.5854]], "relaxed_in": "r²SCAN", "starting_structure": "a calculated one from the Open Quantum Materials Database"}, "values": {"has_imaginary_modes": false, "highest_frequency_cm-1": 1480, "optical_frequencies_at_gamma_cm-1": [74, 74, 80, 90, 90, 99, 99, 106, 106, 127, 127, 135, 137, 145, 146, 146, 156, 156, 168, 168, 168, 170, 170, 191, 192, 192, 200, 204, 204, 209, 209, 213, 215, 216, 257, 266, 284, 287, 287, 300, 310, 310, 335, 335, 345, 367, 367, 432, 442, 442, 452, 452, 465, 467, 491, 491, 498, 498, 501, 545, 545, 559, 559, 566, 603, 608, 608, 611, 611, 611, 622, 632, 648, 648, 654, 654, 673, 755, 812, 812, 817, 817, 984, 984, 992, 992, 1031, 1040, 1040, 1042, 1053, 1053, 1065, 1124, 1141, 1141, 1151, 1151, 1180, 1199, 1199, 1205, 1205, 1205, 1230, 1250, 1295, 1444], "highest_longitudinal_frequency_at_gamma_cm-1": 1477, "frequencies_at_zone_boundary_cm-1": {"M": [53, 72, 76, 77, 80, 80, 89, 90, 93, 96, 102, 111, 114, 118, 134, 134, 137, 139, 142, 145, 152, 152, 166, 168, 168, 171, 182, 184, 190, 196, 201, 206, 211, 213, 218, 224, 229, 245, 265, 283, 288, 298, 313, 316, 321, 332, 336, 348, 370, 381, 430, 445, 448, 450, 454, 459, 460, 486, 488, 497, 505, 508, 548, 549, 555, 565, 573, 603, 604, 610, 613, 613, 620, 622, 627, 650, 654, 656, 661, 668, 752, 818, 822, 823, 850, 988, 989, 995, 1009, 1019, 1028, 1043, 1046, 1048, 1076, 1082, 1107, 1132, 1155, 1157, 1171, 1191, 1194, 1195, 1208, 1223, 1240, 1245, 1262, 1271, 1443], "A": [53, 53, 68, 68, 84, 84, 94, 94, 104, 104, 104, 113, 113, 124, 124, 128, 149, 149, 155, 155, 156, 167, 167, 167, 176, 176, 183, 187, 187, 199, 205, 205, 210, 210, 218, 221, 230, 257, 262, 283, 283, 286, 302, 309, 309, 333, 333, 347, 374, 374, 444, 444, 450, 450, 450, 464, 466, 485, 485, 498, 501, 501, 552, 552, 552, 552, 564, 605, 605, 608, 608, 614, 614, 633, 634, 647, 647, 655, 655, 674, 769, 809, 809, 820, 820, 988, 988, 988, 988, 1029, 1043, 1043, 1047, 1047, 1048, 1077, 1122, 1139, 1139, 1140, 1140, 1190, 1193, 1208, 1208, 1209, 1209, 1212, 1305, 1327, 1480], "L": [75, 80, 81, 83, 88, 90, 91, 94, 96, 98, 102, 104, 110, 115, 121, 124, 131, 143, 146, 148, 152, 167, 168, 176, 178, 183, 184, 185, 187, 193, 198, 200, 201, 211, 214, 222, 224, 248, 250, 282, 290, 294, 308, 314, 321, 330, 340, 352, 370, 380, 431, 447, 448, 449, 454, 456, 460, 489, 495, 498, 500, 506, 544, 551, 556, 564, 566, 599, 604, 609, 614, 614, 619, 623, 629, 650, 656, 656, 660, 665, 762, 814, 825, 825, 838, 988, 990, 996, 1000, 1016, 1036, 1044, 1048, 1048, 1073, 1079, 1098, 1131, 1152, 1159, 1161, 1176, 1183, 1192, 1208, 1211, 1212, 1234, 1302, 1303, 1461]}, "dispersion_cm-1": {"(ζ, 0, 0)": {"ζ = 0": [0, 0, 0, 74, 74, 79, 90, 90, 99, 99, 106, 106, 127, 127, 135, 137, 145, 146, 146, 156, 160, 168, 168, "…", 1230, 1240, 1250, 1295, 1444], "ζ = 1/4*": [35, 48, 65, 69, 76, 83, 86, 93, 98, 104, 108, 108, 114, 121, 134, "…", 1236, 1241, 1253, 1286, 1444], "ζ = 1/2": [53, 72, 76, 77, 80, 80, 89, 90, 93, 96, 102, 111, 114, 118, 134, "…", 1240, 1245, 1262, 1271, 1443]}, "(ζ, ζ, 0)": {"ζ = 0": [0, 0, 0, 74, 74, 79, 90, 90, 99, 99, 106, 106, 127, 127, 135, 137, 145, 146, 146, 156, 160, 168, 168, "…", 1230, 1240, 1250, 1295, 1444], "ζ = 1/3*": [65, 65, 69, 71, 80, 80, 85, 85, 87, 102, 102, 102, 116, 127, 127, 127, 135, 135, 139, 156, 156, 166, "…", 1198, 1198, 1234, 1242, 1242, 1265, 1265, 1443], "ζ = 1/2": [53, 72, 76, 77, 80, 80, 89, 90, 93, 96, 102, 111, 114, 118, 134, "…", 1240, 1245, 1262, 1271, 1443]}, "(0, 0, ζ)": {"ζ = 0": [0, 0, 0, 74, 74, 79, 90, 90, 99, 99, 106, 106, 127, 127, 135, 145, 146, 146, 156, 156, 165, 168, 168, 169, 170, 170, "…", 1205, 1240, 1295, 1322, 1477], "ζ = 1/4*": [32, 32, 64, 73, 73, 90, 90, 90, 96, 96, 106, 106, 122, 122, 132, 137, 147, 147, 157, 157, 160, 168, 168, 170, "…", 1207, 1207, 1225, 1300, 1324, 1479], "ζ = 1/2": [53, 53, 68, 68, 84, 84, 94, 94, 104, 105, 105, 113, 113, 124, 124, 128, 149, 149, 155, 155, 156, 167, 167, 167, "…", 1209, 1209, 1212, 1305, 1327, 1480]}}, "density_of_states": {"bin_width_cm-1": 100, "percent_of_modes": [9, 19, 10, 7, 9, 7, 11, 1, 4, 3, 7, 7, 5, 1, 1]}, "mean_frequency_cm-1": 537, "mean_frequency_by_element_cm-1": {"Zn": 163, "B": 820, "S": 698, "O": 536}, "debye_temperature_of_the_mean_frequency_K": 1030, "widest_gap_cm-1": 134, "branch_groups": [{"branches": 39, "range_cm-1": [0, 270], "kinetic_energy_percent": {"O": 59, "Zn": 29, "S": 12}}, {"branches": 6, "range_cm-1": [282, 323], "kinetic_energy_percent": {"O": 79, "S": 12}}, {"branches": 3, "range_cm-1": [330, 352], "kinetic_energy_percent": {"O": 87}}, {"branches": 2, "range_cm-1": [367, 381], "kinetic_energy_percent": {"O": 91}}, {"branches": 7, "range_cm-1": [426, 467], "kinetic_energy_percent": {"O": 95}}, {"branches": 5, "range_cm-1": [485, 509], "kinetic_energy_percent": {"O": 93}}, {"branches": 5, "range_cm-1": [544, 573], "kinetic_energy_percent": {"O": 61, "S": 22, "B": 17}}, {"branches": 8, "range_cm-1": [597, 635], "kinetic_energy_percent": {"O": 75, "S": 24}}, {"branches": 5, "range_cm-1": [647, 674], "kinetic_energy_percent": {"O": 73, "S": 22}}, {"branches": 1, "range_cm-1": [752, 769], "kinetic_energy_percent": {"O": 67, "B": 18, "S": 14}}, {"branches": 4, "range_cm-1": [809, 850], "kinetic_energy_percent": {"B": 55, "O": 42}}, {"branches": 11, "range_cm-1": [984, 1082], "kinetic_energy_percent": {"O": 74, "S": 21}}, {"branches": 1, "range_cm-1": [1089, 1124], "kinetic_energy_percent": {"O": 54, "S": 35, "B": 10}}, {"branches": 13, "range_cm-1": [1130, 1327], "kinetic_energy_percent": {"O": 56, "S": 37}}, {"branches": 1, "range_cm-1": [1443, 1480], "kinetic_energy_percent": {"O": 65, "B": 30}}], "zero_point_energy_meV_per_atom": 99.9, "vibrational_free_energy_meV_per_atom": {"50 K": 100, "100 K": 98, "200 K": 90, "298 K": 76, "600 K": 4, "1000 K": -141}, "vibrational_entropy_J_per_K_mol_atoms": {"50 K": 1.3, "100 K": 4.5, "200 K": 10.8, "298 K": 16.3, "600 K": 29.1, "1000 K": 40.4}, "isochoric_heat_capacity_J_per_K_mol_atoms": {"50 K": 2.8, "100 K": 6.7, "200 K": 11.9, "298 K": 15.4, "600 K": 20.9, "1000 K": 23.2}, "isochoric_specific_heat_at_298_K_J_per_g_K": 0.649, "mean_on_site_force_constant_N_per_m": {"Zn": 133, "B": 490, "S": 1260, "O": 398}, "rms_displacement_along_one_axis_at_298_K_Å": {"Zn": 0.092, "B": 0.078, "S": 0.077, "O": 0.108}, "rms_displacement_along_one_axis_at_0_K_Å": {"Zn": 0.045, "B": 0.052, "S": 0.041, "O": 0.061}, "rms_displacement_by_axis_at_298_K_Å": {"Zn": {"c": 0.085, "perpendicular to c": 0.095}, "B": {"c": 0.078, "perpendicular to c": 0.078}, "S": {"c": 0.088, "perpendicular to c": 0.071}, "O": {"c": 0.115, "perpendicular to c": 0.104}}}, "ground_state": {"method": "r²SCAN", "program": "dft", "energy_above_hull_meV_per_atom": 0, "magnetic_order": "none"}, "notes_on_the_results": {"notes": ["The zone's boundary is listed only where a wave doubles the cell. The softest mode there has 54% of its kinetic energy on O, 26% on Zn and 18% on S, and moves the atoms mostly along c. O moves furthest."]}, "run_times": {"this_property": ["r²SCAN single point, 172 runs: from 8 s (37 atoms, 48 k-points) to 43 s (74 atoms, 24 k-points) on 16 vCPUs (AMD EPYC), summing to 76 min.", "r²SCAN DFPT permittivity and Born charges with their ground state (37 atoms, 3×3×3 k-mesh, further k-points of its own for the field's response): 22 s on 16 vCPUs (AMD EPYC).", "phonopy, phonon spectrum and thermal properties from given force constants (37 atoms): 19 s on 4 vCPUs (AMD EPYC).", "phonopy, phonon density of states from given force constants (37 atoms): 9 s on 4 vCPUs (AMD EPYC).", "phonopy, phonon dispersion from given force constants (37 atoms): 2 s on 4 vCPUs (AMD EPYC).", "Together these used 20 vCPU-hours."]}}